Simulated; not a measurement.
{"formula": "Y2NiRhAl4", "space_group": "Amm2", "property": "electric field gradients and quadrupole couplings", "method": {"name": "r²SCAN", "program": "our DFT code", "known_error": "In our tests on 74 crystals, 83 quadrupole couplings of various elements lay typically 10% from the measured ones, and within 25% four times in five, though small ones can be far off."}, "notes": ["The gradients are for atoms at rest. Vzz is the tensor's principal value of largest size. A coupling is the size of eQVzz/h, for the isotope's tabulated quadrupole moment Q (Stone, IAEA, INDC(NDS)-0833, 2021). A site's number counts its element's sites in the structure's order.", "The gradient at Ni is less sure than the known error says. In our repeats of gradients over 0.3 × 10²¹ V/m² that passed our other checks, our DFT code's and VASP's sizes differed by over a quarter at 17 of 48 sites of Ni and 12 of 44 of Ir, against 4% of all others."], "caution": "Some of these results are doubtful; see the notes after them.", "values": {"sites": {"Y1": {"Vzz_1e21_V_per_m2": -7.58, "asymmetry": 0.97}, "Y2": {"Vzz_1e21_V_per_m2": -8.8, "asymmetry": 0.58}, "Ni": {"Vzz_1e21_V_per_m2": 2.49, "asymmetry": 0.7, "isotope": "61Ni", "quadrupole_coupling_size_MHz": 9.76, "highest_NQR_line_MHz": 5.26}, "Rh": {"Vzz_1e21_V_per_m2": 1.83, "asymmetry": 0.37}, "Al1": {"Vzz_1e21_V_per_m2": 2.26, "asymmetry": 0.29, "Vzz_axis": "at 73° to its shortest bond (to Ni)", "isotope": "27Al", "quadrupole_coupling_size_MHz": 8.03, "highest_NQR_line_MHz": 2.37}, "Al2": {"Vzz_1e21_V_per_m2": 2.3, "asymmetry": 0.11, "Vzz_axis": "along c", "isotope": "27Al", "quadrupole_coupling_size_MHz": 8.16, "highest_NQR_line_MHz": 2.44}}}, "structure": {"cell": {"a": 6.993, "b": 4.093, "c": 10.234}, "sites": [["Y", "2a", 0, 0, 0], ["Y", "2b", 0.5, 0, 0.1218], ["Ni", "2a", 0, 0, 0.2754], ["Rh", "2b", 0.5, 0, 0.8463], ["Al", "4c", 0.1884, 0, 0.7186], ["Al", "4c", 0.298, 0, 0.3996]], "relaxed_in": "r²SCAN", "starting_structure": "a calculated one from the Open Quantum Materials Database"}, "ground_state": {"method": "r²SCAN", "program": "our DFT code", "energy_above_hull_meV_per_atom": 7, "magnetic_order": "none"}, "notes_on_the_results": {"notes": ["By Löwdin's projections, Al1's p orbital along the axis of Vzz holds 0.76 electrons, and the two across it 0.83 each on average; Al2's p orbital along the axis of Vzz holds 0.73 electrons, and the two across it 0.79 each on average. These counts move charge from anions to cations, so they compare only between sites with like neighbours, and to about 0.03 electron. In our tests an imbalance of under 0.2 electron followed the gradient poorly.", "At Y1, Y2, Ni and Rh, a coarser mesh of k-points may change the gradient by up to a quarter, or by 0.04 × 10²¹ V/m² where it is small.", "Where the asymmetry is near 1, Vzz's sign and axis say little."]}, "run_times": {"this_property": ["Our DFT code, r²SCAN single point with electric field gradients, 2 runs (8 atoms): 17 s (1,344 k-points) and 27 s (2,560 k-points) on 16 vCPUs (AMD EPYC).", "Our DFT code, r²SCAN single point (8 atoms, 600 k-points): 33 s on 4 vCPUs (AMD EPYC).", "Together these used 14 vCPU-minutes."]}}